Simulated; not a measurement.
{"formula": "MnRh14Ir", "space_group": "P4/mmm", "property": "magnetic ground state among collinear orders", "method": {"name": "r²SCAN", "program": "dft", "known_error": "On metals of V to Ni other than oxides and halides in our tests, it told rightly whether a magnet has a net moment or is an antiferromagnet in 82 of 96, made strong magnets' net moments 14% too large on average, and gave moments to 13 of 22 that have no magnetic order. Its competing phases and elements may have used any of our builds. Put on one zero, their energies agreed within 0.13 meV per atom in nine of ten, but about one magnetic run in fifty ended in another state."}, "notes": ["The moments are spins alone, and a site's is that within a sphere whose radius is about 0.4 of its atom's shortest bond.", "The values with spin–orbit coupling rest on a further run, with no atom moved and the spins started along c. All the others leave it out.", "Plain r²SCAN's moments in the antiferromagnetic metals that we tested were about right where the measured ones are large, but 1 to 2 μB too high where those are about 2 μB or less. Plain r²SCAN also gives moments, small or large, to many metals that have no magnetic order."], "caution": "Some of these results are doubtful; see the notes after them.", "structure": {"cell": {"a": 5.377, "c": 7.608}, "sites": [["Mn", "1a", 0, 0, 0], ["Rh", "1b", 0, 0, 0.5], ["Rh", "1d", 0.5, 0.5, 0.5], ["Rh", "2e", 0, 0.5, 0.5], ["Rh", "2f", 0, 0.5, 0], ["Rh", "8r", 0.2505, 0.2505, 0.2502], ["Ir", "1c", 0.5, 0.5, 0]], "relaxed_in": "r²SCAN", "starting_structure": "a calculated one from the Alexandria database"}, "values": {"magnetic_order": "antiferromagnetic", "kind_of_order_is_decided_in_this_method": true, "net_moment_μB_per_formula_unit": 0.0, "site_moments_μB": {"Mn": [3.79, -3.79]}, "with_spin_orbit": {"sizes_of_spin_moments_μB": {"Mn": 3.79}}, "without_it_on_the_same_k_points": {"sizes_of_spin_moments_μB": {"Mn": 3.79}}, "list_of_orders": [{"order": "the ground state's order (spins opposed in all of the Mn–Mn pairs at 5.38 Å and all at 7.62 Å)", "energy_meV_per_magnetic_atom": -15.0}, {"order": "spins opposed in half of the Mn–Mn pairs at 5.38 Å and all at 7.62 Å", "energy_meV_per_magnetic_atom": -8.5}, {"order": "spins opposed in half of the Mn–Mn pairs at 5.38 Å and none at 7.62 Å", "energy_meV_per_magnetic_atom": -6.1}, {"order": "spins opposed in all of the Mn–Mn pairs at 5.38 Å and none at 7.62 Å", "energy_meV_per_magnetic_atom": -0.8}, {"order": "parallel spins on Mn with Rh2 opposed", "energy_meV_per_magnetic_atom": 0}]}, "ground_state": {"method": "r²SCAN", "program": "dft", "energy_above_hull_meV_per_atom": 6}, "notes_on_the_results": {"notes": ["By their coarse meshes of k-points, the list's energies can be several meV off.", "Spins are opposed in all of the Mn–Mn pairs at 5.38 Å and in 1/3 at 7.61 Å. The spins form alternating (111) layers, 3.4 Å apart.", "This is the lowest state found from seven collinear starts. The list's distances and energies, per Mn, are from rougher runs with fewer k-points, on the structure relaxed from parallel spins. With the two compared states relaxed and with the full k-points, this state lies 24 meV per Mn below the state whose large Mn spins are parallel. The list leaves out further states, from +11.0 up."]}}